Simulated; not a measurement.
{"formula": "AuNpO2(TeO3)2", "space_group": "C2/m", "property": "spin–orbit splittings at the band edges", "method": {"name": "r²SCAN with spin–orbit coupling", "program": "dft", "known_error": "In our tests on 11 semiconductors with no atom heavier than tellurium, r²SCAN's split-off energies were typically 5% under the measured ones (in Carrier and Wei, arXiv:cond-mat/0403409), while its gaps are usually too narrow, and its spin splittings have had only one test against measurement (Sakano et al., arXiv:1205.3005)."}, "notes": ["The bands, and so the gap, were made self-consistent with spin–orbit coupling, with no atom moved.", "The crystal has an inversion, which with time reversal keeps every level twofold, so no band's spins are split.", "Coordinates of k are in the reciprocal axes of the conventional cell.", "The remaining notes are on the crystal's structure and ground state.", "The ground state's two gaps alone don't show whether spin–orbit coupling has inverted the bands.", "Where empty 5f levels set the gap, that in r²SCAN+rVV10 can be far narrower than a hybrid functional's, and we haven't tested it against measurement.", "With spin–orbit coupling a gap in r²SCAN+rVV10 is usually too narrow, unless the bands are inverted, so it needn't be nearer the real one than the gap without."], "caution": "Some of these results are doubtful; see the notes after them.", "values": {"r²SCAN_gap_without_the_coupling_eV": 0.36, "r²SCAN_gap_with_the_coupling_eV": 0.22, "valence_top_at": "near k = (0.99, 0.43, −0.5)", "conduction_bottom_at": "zone-boundary point k = (0.5, 0.5, −0.5)", "valence_spin_splitting_meV": 0, "valence_spin_splitting_coefficient_α_eV_Å": 0, "conduction_spin_splitting_meV": 0, "conduction_spin_splitting_coefficient_α_eV_Å": 0}, "structure": {"cell": {"a": 11.865, "b": 5.707, "c": 5.989, "beta": 111.23}, "sites": [["Au", "2a", 0, 0, 0], ["Np", "2d", 0, 0.5, 0.5], ["Te", "4i", 0.2314, 0, 0.7479], ["O", "4i", 0.1705, 0, 0.996], ["O", "4i", 0.4659, 0, 0.1879], ["O", "8j", 0.1363, 0.2355, 0.5448]], "relaxed_in": "r²SCAN+rVV10", "starting_structure": "a calculated one from the Alexandria database"}, "ground_state": {"method": "r²SCAN+rVV10", "program": "dft", "energy_above_hull_meV_per_atom": 151, "magnetic_order": "none"}, "notes_on_the_results": {"notes": ["In so narrow a gap the coupling may have inverted the bands, which this calculation doesn't check.", "Without the coupling, the valence edge at the zone-boundary point k = (0.5, 0.5, −0.5) has three levels within 522 meV. With it, the second pair of levels there lies 311 meV lower than the first, and the third 732 meV lower. The closest fit to one threefold level has a split-off energy of 458 meV. That doesn't count as a value, since levels so far apart may be unrelated, and fit by chance.", "Without the coupling, the conduction edge isn't a threefold level that lies clear of the other bands, so it gets no split-off energy."]}, "run_times": {"this_property": ["r²SCAN single point, 2 runs (12 atoms): 18 s (48 k-points) and 55 s (245 k-points) on 4 vCPUs (Intel Xeon).", "r²SCAN single point with band energies, 2 runs (12 atoms, 128 k-points): 13 s (bands at 55 k-points) and 19 s (bands at 222 k-points) on 16 vCPUs (Intel Xeon).", "r²SCAN+SOC single point with band energies (12 atoms, 100 k-points, with a search for the band edges over many further k-points): 3.8 min on 16 vCPUs (Intel Xeon).", "Together these used 75 vCPU-minutes."]}}